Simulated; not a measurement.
{"formula": "TaNb2Mn", "space_group": "I4/mmm", "property": "plasma frequency and Fermi velocity", "method": {"name": "r²SCAN", "program": "The DFT code and BoltzTraP2 26.3.1", "known_error": "In our tests on 28 metals, its plasma frequencies missed the measured ones by 13% in the median and were mostly too high, most of all in the magnets Fe and FeSn, at 1.7 and 2.6 times the measured."}, "notes": ["BoltzTraP2 interpolated the bands from 2511 irreducible k-points. The sums over the Fermi surface are at 300 K, without spin–orbit coupling. The plasma frequency is Drude's, unscreened. All electrons are taken to have one mean free path λ, which isn't calculated. Correlations that make electrons heavier are left out."], "structure": {"cell": {"a": 4.451, "c": 13.022}, "sites": [["Ta", "4e", 0, 0, 0.1354], ["Nb", "4c", 0, 0.5, 0], ["Nb", "4e", 0, 0, 0.3659], ["Mn", "4d", 0, 0.5, 0.25]], "relaxed_in": "r²SCAN", "starting_structure": "a calculated one from the Alexandria database"}, "values": {"plasma_frequency_eV": 6.22, "rms_fermi_velocity_1e5_m_per_s": 6.01, "resistivity_times_mean_free_path_1e-16_ohm_m2": 8.06, "lowest_plasma_frequency_eV": 4.7, "highest_plasma_frequency_eV": 6.86, "resistivity_times_mean_free_path_along_best_axis_1e-16_ohm_m2": 6.7, "resistivity_times_mean_free_path_along_worst_axis_1e-16_ohm_m2": 13.6}, "ground_state": {"method": "r²SCAN", "program": "dft", "energy_above_hull_meV_per_atom": 103, "magnetic_order": "none"}, "notes_on_the_results": {"notes": ["The plasma frequency is 6.86 eV in the ab plane and 4.70 along c, with a root mean square of 6.22. On their own k-mesh, these sums have 0.66 states per eV and atom at the Fermi level.", "The resistivity times λ is 6.70 × 10⁻¹⁶ Ω m² in the ab plane and 13.6 along c, with a harmonic mean of 8.06."]}, "run_times": {"this_property": ["r²SCAN single point with band energies, 2 runs (8 atoms, 400 k-points): 15 s (bands at 65 k-points) and 21 s (bands at 161 k-points) on 4 vCPUs (AMD EPYC).", "r²SCAN single point with band energies, 8 runs (8 atoms, 400 k-points): from 8 s (bands at 387 k-points) to 21 s (bands at 957 k-points) on 16 vCPUs (AMD EPYC), summing to 1.9 min.", "BoltzTraP2, band interpolation and Boltzmann transport, 5 runs (8 atoms, 8 bands): from 9 s (65 irreducible k-points) to 61 s (2,511 irreducible k-points) on 4 vCPUs (AMD EPYC), summing to 1.8 min.", "Together these used 40 vCPU-minutes."]}}